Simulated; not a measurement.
{"material": "amorphous Al₅₁Hf₂₆Y₂₃ oxide", "family": "amorphous high-κ oxides", "design": {"base": "Al", "second": "Y", "second_percent": 23, "third": "Hf", "third_percent": 26, "fourth": null, "fourth_percent": 0, "nitrogen": 0}, "nominal_atomic_percent": {"Al": 19.39, "Hf": 9.89, "O": 61.98, "Y": 8.75}, "method": "One cell of this glass, which learned potentials quenched from the melt and DFT then relaxed. One cell's values scatter about the glass's. Springs kept the hot anions from pairing. So fast a quench leaves more disorder than a real glass has, and the composition may really crystallise or unmix. VASP then calculated the cells in r²SCAN+rVV10 at one k-point, without spin. A cell counts as relaxed if no force is over 0.15 eV/Å. A learned potential proposes how the ions follow a strain or a field, and directions in which it slides are pinned. That can leave one cell's modulus a fifth too high. The moduli are Voigt's averages, an upper bound. Neighbours are counted within 1.32 times the cation's usual distance to its three nearest anions, and their means are over the cations. The mean bond length averages each kind of bond's median. The formation energy is from the elements' crystals and molecules, whose runs had their own cutoff and k-meshes, with no correction. The electrons' responses are plain r²SCAN's. The spectrum is of independent electrons on a finer mesh, with the empty bands raised by HSE06's shift. Tauc's line is fitted where α is 30,000 to 200,000 per cm, and no gap is given where it ends well below the cells' lowest transitions. The index is at 633 nm, from ε∞ in a finite field, with that spectrum's dispersion.", "check_against_measurements": {"summary": "Against measurements on dense films and bulk glasses of oxides and oxynitrides, this method's mean error, and its root-mean-square error in a change, were: density 1% low and 5% (45 cases); Young's modulus 18% low and 21% (29 cases); index 1% high and 3% (34 cases); dielectric constant κ 3% low and 37% (76 cases); Tauc gap 13% low and 23% (31 cases, and 1 with no value). Over amorphous materials of all sorts, they were 1% high and 2% for 50 bond lengths, and 1% high and 13% for 53 coordination numbers. No formation energy or thermal conductivity was compared.", "properties": {"density": {"bar": "met", "least_change_taken_as_resolved": "12%"}, "Young's modulus": {"bar": "missed, with an error in a change of 21% (23% among films), against a bar of 11% and 64% for predicting no change", "least_change_taken_as_resolved": "26%"}, "refractive index": {"bar": "missed, with an error in a change of 4.1% among films, against a bar of 3.5% and 19% for predicting no change", "least_change_taken_as_resolved": "7%"}, "dielectric constant κ": {"bar": "missed, with an error in a change of 37% (45% among films), against a bar of 15% and 90% for predicting no change", "least_change_taken_as_resolved": "57%"}, "Tauc gap": {"bar": "missed, with an error in a change of 23%, against a bar of 9% and 39% for predicting no change", "least_change_taken_as_resolved": "26%"}, "mean bond length": {"bar": "missed, with an error in a change of 2.7% among films, against a bar of 2% and 22% for predicting no change", "least_change_taken_as_resolved": "4%"}, "mean coordination number": {"bar": "missed, with an error in a change of 13% (15% among films), against a bar of 10% and 69% for predicting no change", "least_change_taken_as_resolved": "17%"}}}, "atoms_in_the_cell": {"Al": 19, "Hf": 9, "O": 60, "Y": 9}, "density_g_per_cm3": 5.423, "youngs_modulus_gpa": 149.973, "mean_coordination": 5.378, "mean_bond_length_angstrom": 2.024, "formation_energy_ev_per_atom": -3.522, "bulk_modulus_gpa": 118.453, "shear_modulus_gpa": 58.175, "failures": [], "structure_from_the_learned_potential": {"cubic_cell_side_angstrom": 10.621, "positions_angstrom": {"Al": [[3.172, 8.628, 6.002], [8.575, 1.281, 2.581], [0.58, 2.12, 0.795], [3.07, 8.954, 0.301], [8.635, 4.159, 6.363], [7.712, 1.022, 7.384], [7.402, 8.186, 9.355], [9.282, 5.718, 8.585], [1.164, 4.004, 5.425], [0.294, 4.774, 0.098], [6.888, 7.019, 3.394], [2.451, 0.319, 2.925], [5.184, 6.61, 0.787], [1.339, 4.767, 2.711], [5.046, 0.38, 6.412], [8.076, 3.255, 9.223], [4.085, 3.136, 6.96], [6.172, 3.521, 0.943], [2.221, 1.065, 5.907]], "Hf": [[5.521, 10.198, 2.909], [8.971, 4.496, 3.086], [7.279, 8.685, 5.811], [9.259, 8.593, 2.927], [3.52, 2.908, 2.721], [0.184, 7.748, 10.428], [2.253, 6.582, 7.958], [2.321, 7.779, 2.637], [9.343, 10.576, 10.178]], "O": [[7.119, 8.795, 3.264], [2.639, 4.275, 1.549], [2.087, 8.028, 9.408], [3.478, 10.249, 9.824], [2.444, 5.989, 3.45], [6.867, 1.096, 3.062], [7.909, 4.589, 4.804], [0.813, 0.766, 6.968], [9.001, 8.13, 5.001], [1.396, 8.865, 1.012], [9.132, 2.478, 3.735], [4.025, 1.037, 3.446], [1.935, 3.424, 3.934], [10.6, 3.804, 1.676], [1.288, 3.405, 10.129], [1.512, 0.472, 4.429], [0.595, 6.19, 1.174], [3.397, 8.19, 4.361], [0.085, 5.055, 4.122], [4.827, 4.647, 6.48], [7.81, 2.433, 6.306], [9.519, 5.732, 6.847], [7.696, 4.549, 8.03], [5.418, 4.938, 0.247], [4.703, 2.489, 1.026], [5.711, 9.9, 5.252], [2.331, 2.793, 6.469], [3.341, 10.383, 6.57], [1.882, 1.527, 1.808], [3.623, 5.537, 8.849], [7.583, 9.934, 9.566], [8.837, 1.712, 8.635], [3.371, 9.602, 2.196], [9.369, 10.523, 3.372], [0.584, 1.006, 9.855], [6.864, 2.611, 10.225], [6.322, 6.968, 5.077], [4.067, 2.501, 8.603], [1.707, 5.449, 6.337], [0.51, 8.082, 3.485], [0.501, 5.963, 9.147], [4.854, 3.987, 3.664], [9.471, 4.218, 9.726], [7.361, 3.712, 2.181], [4.0, 7.376, 6.945], [10.312, 3.262, 6.241], [8.811, 7.08, 9.596], [10.367, 9.26, 9.085], [9.395, 8.981, 0.916], [1.563, 8.252, 6.701], [8.47, 6.515, 2.765], [6.074, 0.548, 7.799], [6.004, 7.362, 10.019], [5.503, 6.557, 2.522], [5.742, 10.167, 1.042], [4.833, 1.991, 5.84], [7.024, 7.898, 7.623], [3.597, 7.376, 0.923], [9.469, 1.393, 1.055], [8.393, 10.409, 6.364]], "Y": [[5.62, 6.111, 7.964], [5.364, 0.786, 9.958], [0.148, 6.944, 5.413], [4.343, 5.944, 4.657], [3.519, 3.868, 10.213], [0.477, 2.556, 8.243], [6.527, 2.832, 4.466], [1.697, 10.026, 8.51], [9.891, 0.993, 5.22]]}}, "structure_relaxed_by_dft": {"cubic_cell_side_angstrom": 10.591, "positions_angstrom": {"Al": [[3.17, 8.611, 5.987], [8.524, 1.301, 2.576], [0.571, 2.113, 0.783], [3.064, 8.911, 0.286], [8.61, 4.161, 6.339], [7.695, 1.02, 7.372], [7.38, 8.172, 9.341], [9.244, 5.708, 8.562], [1.152, 4.003, 5.409], [0.298, 4.77, 0.096], [6.866, 6.989, 3.402], [2.431, 0.294, 2.898], [5.17, 6.582, 0.785], [1.329, 4.749, 2.7], [5.025, 0.378, 6.391], [8.059, 3.246, 9.199], [4.066, 3.132, 6.941], [6.156, 3.49, 0.939], [2.233, 1.07, 5.866]], "Hf": [[5.492, 10.15, 2.916], [8.945, 4.49, 3.066], [7.267, 8.667, 5.798], [9.224, 8.572, 2.912], [3.502, 2.885, 2.715], [0.178, 7.731, 10.394], [2.26, 6.57, 7.945], [2.312, 7.742, 2.614], [9.325, 10.555, 10.14]], "O": [[7.091, 8.765, 3.275], [2.626, 4.26, 1.542], [2.089, 8.005, 9.4], [3.485, 10.203, 9.786], [2.421, 5.964, 3.454], [6.823, 1.101, 3.071], [7.883, 4.595, 4.782], [0.822, 0.772, 6.94], [8.978, 8.098, 4.982], [1.392, 8.856, 1.01], [9.105, 2.487, 3.73], [3.993, 1.017, 3.447], [1.915, 3.399, 3.926], [10.571, 3.789, 1.67], [1.282, 3.401, 10.089], [1.504, 0.442, 4.408], [0.601, 6.178, 1.186], [3.377, 8.159, 4.349], [0.079, 5.043, 4.112], [4.84, 4.623, 6.454], [7.775, 2.444, 6.312], [9.498, 5.727, 6.825], [7.677, 4.553, 8.013], [5.414, 4.914, 0.252], [4.688, 2.466, 1.029], [5.681, 9.86, 5.235], [2.317, 2.796, 6.449], [3.329, 10.354, 6.55], [1.873, 1.518, 1.795], [3.624, 5.496, 8.806], [7.56, 9.921, 9.529], [8.831, 1.705, 8.613], [3.378, 9.556, 2.181], [9.308, 10.501, 3.359], [0.594, 1.006, 9.829], [6.847, 2.585, 10.19], [6.303, 6.943, 5.085], [4.047, 2.476, 8.573], [1.717, 5.434, 6.326], [0.502, 8.063, 3.459], [0.5, 5.952, 9.119], [4.828, 3.981, 3.65], [9.437, 4.224, 9.713], [7.342, 3.679, 2.174], [3.993, 7.367, 6.938], [10.272, 3.262, 6.215], [8.786, 7.068, 9.586], [10.342, 9.234, 9.043], [9.373, 8.964, 0.906], [1.565, 8.24, 6.696], [8.44, 6.502, 2.74], [6.058, 0.541, 7.768], [5.983, 7.344, 9.993], [5.474, 6.548, 2.524], [5.748, 10.109, 1.047], [4.789, 1.98, 5.815], [7.021, 7.881, 7.608], [3.574, 7.324, 0.903], [9.43, 1.401, 1.053], [8.383, 10.38, 6.348]], "Y": [[5.627, 6.096, 7.921], [5.364, 0.755, 9.929], [0.167, 6.946, 5.396], [4.322, 5.925, 4.652], [3.513, 3.843, 10.182], [0.49, 2.555, 8.201], [6.493, 2.845, 4.472], [1.701, 10.004, 8.475], [9.873, 0.993, 5.201]]}}, "run_times": ["melt and quench on the learned potential PET-MAD-S 1.6 (with VASP's single points, to correct its pressure), 6 runs (97 to 100 atoms): 6,262 to 12,706 s each on 4 vCPUs (AMD EPYC).", "r²SCAN+rVV10 relaxation in VASP, 6 runs (97 to 100 atoms): 306 to 577 s each on 16 vCPUs (AMD EPYC, Intel Xeon).", "r²SCAN response to a field in VASP, 4 runs (100 atoms): 783 to 2,459 s each on 16 vCPUs (AMD EPYC, Intel Xeon).", "r²SCAN+rVV10 force constants in VASP, 4 runs (100 atoms): 438 to 659 s each on 16 vCPUs (AMD EPYC, Intel Xeon).", "r²SCAN+rVV10 elastic constants in VASP, 6 runs (97 to 100 atoms): 642 to 1,635 s each on 16 vCPUs (AMD EPYC, Intel Xeon).", "HSE06 levels in VASP, 4 runs (100 atoms): 145 to 380 s each on 16 vCPUs (AMD EPYC, Intel Xeon).", "r²SCAN optical spectrum in VASP, 4 runs (100 atoms): 532 to 862 s each on 16 vCPUs (AMD EPYC, Intel Xeon)."]}